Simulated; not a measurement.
{"formula": "AlCrMoO6", "space_group": "P4_2nm", "property": "Bader charges", "method": {"name": "r²SCAN+U (U = 1 eV on Cr and 2.7 eV on Mo), with Bader's analysis of the density", "program": "our DFT code", "known_error": "In our tests on over 100 crystals, our DFT code's and VASP's mean charges of an element differed by 0.01 e in the median, and by about 0.3 e at most, in perchlorates, where our DFT code's match a calculation with all the electrons."}, "notes": ["Sites are numbered by element in the order of the structure's list, and are given only where an element's atoms differ by 0.05 e or more.", "A Bader charge is not an oxidation state: in a salt it's usually smaller, and in an alloy it also counts how the atoms share the space.", "Our own script averages the atoms' charges, and gives any maximum of the density on a bond between two like atoms of a non-metal or metalloid to those atoms.", "The remaining notes are on the crystal's structure and ground state.", "In our tests on oxides, the gap in r²SCAN with a U missed measured ones by 0.5 eV on average, and was about as often too wide as too narrow.", "r²SCAN+U can choose the wrong magnetic order, or give one to a crystal that really has none."], "structure": {"cell": {"a": 4.533, "c": 8.722}, "sites": [["Al", "2a", 0, 0, 0], ["Cr", "2a", 0, 0, 0.3298], ["Mo", "2a", 0, 0, 0.663], ["O", "4c", 0.191, 0.191, 0.8325], ["O", "4c", 0.1969, 0.1969, 0.1598], ["O", "4c", 0.2025, 0.2025, 0.5061]], "relaxed_in": "r²SCAN+U (U = 1 eV on Cr and 2.7 eV on Mo)", "starting_structure": "a calculated one from the Alexandria database"}, "values": {"mean_charges_e": {"Al": 2.6, "Cr": 1.93, "Mo": 2.97, "O": -1.25}, "charges_of_unlike_sites_e": {"O1": -1.26, "O2": -1.27, "O3": -1.22}, "mean_basin_volumes_Å3": {"Al": 3.2, "Cr": 7.6, "Mo": 8.3, "O": 11.8}}, "ground_state": {"method": "r²SCAN+U", "program": "our DFT code", "energy_above_hull_meV_per_atom": 33, "magnetic_order": "antiferromagnetic"}, "run_times": {"this_property": ["Our DFT code, r²SCAN+U single point with Bader charges (18 atoms, 192 k-points, spin-polarised): 25 s on 16 vCPUs (AMD EPYC)."]}}